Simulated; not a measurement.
{"formula": "V2O2F3", "space_group": "P-1", "property": "lattice thermal conductivity", "of": {"temperature_K": 600}, "method": {"name": "the phonons' Boltzmann equation with three-phonon, four-phonon and isotope scattering but none by spins, and wave-like tunnelling between branches, on forces from r²SCAN+U", "program": "The DFT code, phono3py 4.13 and FourPhonon 1.3, with our own scripts for the force constants", "known_error": "Our test against measurement left out runs that failed such a check."}, "notes": ["The crystal is taken as perfectly ordered, and any mixing of its elements on one kind of site, as in a solid solution, would usually lower the conductivity, and greatly if their masses differ widely.", "The forces are those of the ferromagnetic state that was calculated, at 0 K. Heat that the spins carry is left out, and so is their scattering of phonons. That scattering would lower the lattice's part, above all where the spins are disordered. In our test at 300 K, MnF₂, MnO and MnTe, and NiO and Fe₂O₃ with a U, came out at 0.7 to 1.4 times their measured conductivities, but Cr₂O₃ at 3.4 times.", "An element's sites are numbered in the order in which the structure lists them.", "Wavevectors q are in the reciprocal axes of the conventional cell.", "The remaining notes are on the crystal's structure and ground state.", "In our tests on five chlorides and bromides, the gap in r²SCAN with a U was up to 1.5 eV too narrow. We have tested no fluoride, whose gap may be several eV too narrow.", "r²SCAN+U can choose the wrong magnetic order, or give one to a crystal that really has none.", "With a U, an order of the d orbitals can distort a crystal far more than it really does."], "caution": "Some of these results are doubtful; see the notes after them.", "values": {"conductivity_W_per_m_K": null}, "structure": {"cell": {"a": 4.674, "b": 5.355, "c": 6.579, "alpha": 102.29, "beta": 109.56, "gamma": 90.17}, "sites": [["V", "2i", 0.0643, 0.2159, 0.1902], ["V", "2i", 0.3929, 0.2809, 0.7957], ["O", "2i", 0.1298, 0.1216, 0.9091], ["O", "2i", 0.2635, 0.6239, 0.9031], ["F", "2i", 0.0907, 0.241, 0.4927], ["F", "2i", 0.3359, 0.5304, 0.2997], ["F", "2i", 0.4531, 0.0405, 0.2932]], "relaxed_in": "r²SCAN+U (U = 1 eV on V)", "starting_structure": "a guess, made by putting other elements into another crystal's structure, and relaxing or resizing it with learned potentials"}, "ground_state": {"method": "r²SCAN+U", "program": "dft", "energy_above_hull_meV_per_atom": 8, "magnetic_order": "ferromagnetic"}, "notes_on_the_results": {"notes": ["The conductivity isn't settled, since the fitted force constants miss the cubic forces by 30.1%, where the limit is 25%. That is a failure of the fit, which in a magnet or a metal can come of the electrons changing their state as the atoms move.", "The solution itself came to 4.96 W/(m K), as a mean over directions. That and the figures below may be far off, and count as no values. The force constants were fitted to the forces in 142 randomly displaced supercells, with Born charges found by perturbation theory with PBEsol+U, on the crystal as relaxed in that, with a U of 2.4 eV on V.", "By direction, the solution came to 4.74 W/(m K) along a, 5.81 along b and 4.50 along c, and its principal values are 4.26, 4.76 and 5.85. The lowest lies 15° from the normal to a and b.", "The heat capacity is 3.59 MJ/(m³ K). In displacements as large as classical thermal motion's, the cubic forces are 26% of the harmonic ones. The strongest bonds set that figure, which says little of a loosely held atom. Over all the modes, most of which carry little heat, the phonons' widths are on average 3.6% of their frequencies. Four-phonon collisions make 10% of the scattering of those that carry the heat.", "Half of the heat is carried by phonons below 91 cm⁻¹, and nine tenths below 263, in a spectrum that reaches 730. Half is carried by free paths of over 13 nm, in modes that hold 1.2% of the heat capacity. Half is carried by phonons that are faster than 4.0 km/s, and half by those that live longer than 2.9 ps. These medians follow whichever modes still carry the heat, so more scattering can raise them.", "By frequency, in steps of 50 cm⁻¹ from zero, the shares of the heat are 19, 38, 24, 6, 3, 3, 2 and 2%, with 4% above 400. By branch, counted from the lowest at each wavevector, the first 6 carry 31, 29, 20, 2, 1 and 1%, and the other 36 together 16%.", "These are the 8 modes with the largest shares of the heat on this mesh of 567 wavevectors, each with its number of equivalent wavevectors, its frequency, speed and lifetime, and their joint share: branch 3 at q = (0, 1/9, 0), ×2, 48 cm⁻¹, 6.7 km/s, 11 ps, 1.8%; branch 1 at q = (0, 1/9, 0), ×2, 23 cm⁻¹, 3.6 km/s, 38 ps, 1.8%; branch 3 at q = (1/9, 0, −1/7), ×2, 59 cm⁻¹, 6.2 km/s, 8.9 ps, 1.5%; branch 1 at q = (1/9, 0, 0), ×2, 34 cm⁻¹, 4.6 km/s, 15 ps, 1.4%; branch 3 at q = (0, 1/9, −1/7), ×2, 66 cm⁻¹, 6.9 km/s, 7.6 ps, 1.4%; branch 3 at q = (0, 0, 1/7), ×2, 60 cm⁻¹, 7.5 km/s, 6.2 ps, 1.4%; branch 3 at q = (1/9, 0, 0), ×2, 53 cm⁻¹, 6.1 km/s, 6.9 ps, 1.1%; branch 2 at q = (0, 0, 1/7), ×2, 24 cm⁻¹, 3.0 km/s, 29 ps, 1.1%. The modes nearest Γ also stand for the longer waves that the mesh misses, so their shares, and those of the lowest frequencies, depend on the mesh.", "It would be 10% higher without four-phonon scattering, the same with one isotope of each element, and the same by relaxation times, which treat every collision as resisting the flow. Tunnelling between modes gives 16% of it, or 0.78 W/(m K), which is left out of the shares of the heat above. Our own correction for the longest sound waves, which phono3py's mesh samples poorly, gives 10% of the conductivity. In grains of 100 nm, whose walls scatter every phonon, it is 4.22 W/(m K), or 85% as much. That includes 0.78 W/(m K) of tunnelling, which was calculated again with the walls' scattering added to the modes' widths. Of the heat in those grains, tunnelling aside, half is carried below 100 cm⁻¹ and nine tenths below 287, and the lowest three branches carry 76%. With tunnelling, the conductivity within such a grain is 4.08 W/(m K) along a, 5.00 along b and 3.76 along c. Tunnelling isn't calculated again for the mean values without four-phonon scattering and with one isotope of each element, but is held at 0.78 W/(m K).", "By the fitted force constants, the lowest optical mode at Γ is 137 cm⁻¹, with 79% of its kinetic energy on F (35% on F2 and 35% on F3) and 15% on V; and the lowest mode of the waves that double the cell, at q = (0, 0, 1/2), is 57 cm⁻¹, moving the atoms mostly along b, with 57% of its kinetic energy on V (29% on V1 and 29% on V2), 24% on F (12% on F2 and 12% on F3) and 19% on O. A mode can be low because its atoms are heavy, so these shares needn't show which atom is held most loosely.", "A separate calculation of its harmonic spectrum, by frozen waves, found no imaginary mode at its own wavevectors.", "The remaining notes are on the crystal's structure and ground state.", "The crystal's relaxation began in space group C2/c with 14 atoms in the primitive cell, and didn't keep that symmetry."]}, "run_times": {"this_property": ["Drawing of randomly displaced supercells: 2 s on 4 vCPUs (AMD EPYC).", "r²SCAN+U single point, 146 runs (spin-polarised): from 30 s (42 atoms, 12 k-points) to 4.1 min (70 atoms, 18 k-points) on 16 vCPUs (AMD EPYC), summing to 3.1 h.", "PBEsol+U single point, 4 runs (14 atoms, spin-polarised): from 12 s (36 k-points, light settings) to 30 s (72 k-points) on 4 vCPUs (AMD EPYC), summing to 78 s.", "PBEsol+U single point (14 atoms, 288 k-points, spin-polarised): 28 s on 16 vCPUs (AMD EPYC).", "PBEsol+U search for the lowest filling of the orbitals, 2 runs (14 atoms, spin-polarised, light settings): 18 s (16 k-points) and 69 s (18 k-points) on 4 vCPUs (AMD EPYC).", "PBEsol+U relaxation, 2 runs (14 atoms, spin-polarised): 40 s (280 k-points, 2 steps) and 51 s (120 k-points, 10 steps) on 16 vCPUs (AMD EPYC).", "PBEsol+U single point with band energies, 3 runs (14 atoms, 280 k-points, spin-polarised): from 27 s (bands at 75 k-points) to 46 s (bands at 437 k-points) on 16 vCPUs (AMD EPYC), summing to 1.7 min.", "PBEsol+U DFPT permittivity and Born charges with their ground state (14 atoms, 280 k-points, further k-points of its own for the field's response, spin-polarised): 6.1 min on 16 vCPUs (AMD EPYC).", "phono3py and FourPhonon, phonon Boltzmann transport with three-phonon scattering and randomly sampled four-phonon processes, after a fit of force constants to given forces (14 atoms, 567 three-phonon q-points): 11 min on 16 vCPUs (AMD EPYC).", "Together these used 55 vCPU-hours."]}}